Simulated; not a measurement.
{"formula": "BaRuO3", "space_group": "P6_3/mmc", "property": "dilute substitutional solute", "of": {"solute": "Si"}, "method": {"name": "r²SCAN supercell, relaxed in a fixed cell and corrected for its strain", "program": "dft", "known_error": "In pure non-magnetic metals, plain r²SCAN missed 22 measured heats of solution by 0.13 eV on average and up to 0.5, 32 changes of volume by 0.6 Å³ and up to 3.8, with transition metals' the worst, and 18 bindings with a vacancy by 0.07 eV and up to 0.2, and all three heats at saturation were 0.3 to 0.7 eV too high; no compound was checked; no magnet was checked in this functional."}, "notes": ["One atom of Si took the place of one of Ru or Ba or O in an antiferromagnetic supercell of 60 atoms that repeats every 9.5 Å, and the atoms were relaxed in the fixed cell. Each of five unlike sites was calculated.", "An element's sites are numbered in the order in which the structure lists them.", "The remaining notes are on the crystal's structure and ground state.", "Without a U, r²SCAN can turn an insulating oxide or halide with moments into a metal.", "r²SCAN can give a metal moments that are too large, or that the real one lacks, and can choose the wrong order."], "caution": "The crystal's structure or ground state is in some doubt; see the notes after the results.", "structure": {"cell": {"a": 5.748, "c": 9.539}, "sites": [["Ba", "2a", 0, 0, 0], ["Ba", "2c", "1/3", "2/3", 0.25], ["Ru", "4f", "1/3", "2/3", 0.6152], ["O", "6g", 0.5, 0, 0], ["O", "6h", 0.821, 0.642, 0.25]], "relaxed_in": "r²SCAN", "starting_structure": "a calculated one from the Materials Project"}, "values": {"replaces": "Ru", "heat_of_solution_from_its_element_eV": -6.19, "chemical_potential_of_the_replaced_atom_for_that_heat_from_its_element_eV": -1.73, "heat_of_solution_at_saturation_eV": 1.51, "change_of_volume_Å3_per_solute_atom": -6.2}, "ground_state": {"method": "r²SCAN", "program": "dft", "energy_above_hull_meV_per_atom": 0, "magnetic_order": "antiferromagnetic"}, "notes_on_the_results": {"notes": ["Its heat of solution on Ru is −6.19 eV, counted from Si (space group Fd-3m), so dissolving it gives off heat. That is for the growth of the host that favours the solute most, with a chemical potential, counted from the element at 0 K, of −1.73 eV for Ru, in equilibrium with O₂ gas at 1000 K and 1 bar and solid Ba₅Ru₃O₁₂ (structure by analogy). The heat would be 0.16 eV on Ba1, 0.53 eV on Ba2, 1.59 eV on O2 and 3.80 eV on O1, in the growth that favours each. So those differences needn't be site preferences. The Si prefers the site of Ru to that of Ba1 by 6.63 eV where the host is grown poorest in Ru, the site of Ru to that of Ba1 by 6.09 eV where it is poorest in Ba, and the site of Ru to that of O2 by 6.05 eV where it is poorest in O. At saturation the heat on Ru is 1.51 eV, with chemical potentials, counted from the elements at 0 K, of −5.98 eV for Si and 0.00 eV for Ru, in equilibrium with solid BaSiO₃ from the Materials Project. The higher the heat at saturation, the less dissolves.", "With the Si on Ru, relaxing moves the nearest atoms: 6 O by 0.17 Å inwards on average. The Si ends 0.13 Å off the site, and as nearest neighbours has 6 O at 1.78 to 1.87 Å. By the cell's stress and the host's bulk modulus, each atom of Si would shrink the crystal by 6.2 Å³, or 46% of a mean atom's volume. For the fixed cell's strain, 0.02 eV has been taken off its energy there. The Si itself has next to no moment. The cell has a net moment of 2.40 μB.", "On Ba1 the Si would change the volume by +2.7 Å³, ends 1.24 Å off the site, and has 3 O at 1.71 Å. On Ba2 it would change the volume by −0.2 Å³, ends 1.03 Å off the site, and has 2 O at 1.74 Å. On O2 it would change the volume by +8.1 Å³, ends 0.98 Å off the site, and has 2 O at 1.67 Å. On O1 it would change the volume by +16.9 Å³, and has 2 Ru at 2.06 Å.", "No site between the atoms was calculated. Each cell was relaxed again after the Si had been pushed 0.3 Å off its place, so that no symmetry could hold it. That lowered the cell's energy by 3.06 eV for the lone Si on Ba1, 2.23 eV for the lone Si on Ba2 and 0.03 eV for the lone Si on O2, and the results above are for those forms. A lower form may still have been missed. Zero-point motion and the entropy of vibrations are left out.", "The remaining notes are on the crystal's structure and ground state.", "The Ru ions lie on a symmetry axis and, by a rough count from the net moment, may have their d level partly filled, and no run started from a Jahn–Teller distortion that alternates from ion to ion. So r²SCAN could have missed a gap that needs such a distortion, or an order of the orbitals or charges.", "The ground state leaves out spin–orbit coupling, which is strong on Ru, and can change or remove the moments, and with them the order and any gap."]}, "run_times": {"this_property": ["Choice of a supercell: 1 s on 16 vCPUs (AMD EPYC).", "r²SCAN single point (20 atoms, 648 k-points, spin-polarised): 86 s on 4 vCPUs (Intel Xeon 6975P-C).", "r²SCAN single point, 10 runs (spin-polarised): from 29 s (20 atoms, 648 k-points) to 14 min (60 atoms, 6×6×6 k-mesh) on 16 vCPUs (AMD EPYC), summing to 54 min.", "r²SCAN relaxation in a fixed cell, 18 runs (60 atoms, 3×3×3 k-mesh, spin-polarised): from 40 s (5 steps) to 7.2 min (16 steps) on 16 vCPUs (AMD EPYC), summing to 40 min.", "Together these used 25 vCPU-hours.", "Its runs, timed or not, include those on the perfect crystal, but not any shared ones behind its elements' energies and its competing phases."]}}